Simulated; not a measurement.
{"formula": "NaHSO4·H2O", "space_group": "Cc", "property": "orbital make-up of the electronic states", "method": {"name": "r²SCAN, with Löwdin's projections of the states", "program": "our DFT code", "known_error": "In our tests on 61 crystals, our DFT code and VASP agreed within 0.05 eV on a centre and 1 point on a share nine times in ten, but another choice of orbitals often changes a share by 10 to 60% of itself, and typically moves a centre by 0.1 eV, or by 0.3 for an early metal's d and 0.7 for a metal's p."}, "notes": ["Our DFT code projects the states on free atoms' orbitals, made orthogonal by Löwdin's method, and our own script averages over energy, so counts and shares are approximate.", "A shell's centre is the mean energy of the middle 80% of its filled states, over all its element's atoms, and its marks are the means around their 10% and 90% points. Its count includes its share of the bonds, so a formally empty shell has one too.", "What a shell has below the lowest energy that is counted, as in the 2s bands of N, O and F, is left out, so its count can be short.", "Energies are from the valence-band top, and states are counted down to −12 eV. A shell may have gaps between its marks, so its centre is a mean and needn't be a level. Weight in a distant band can pull a mark far out, and the centre too.", "The shares of the highest filled and the lowest empty state are means over any states that are degenerate with them. Those within 0.3 eV can differ, since a flatter band nearby can outweigh that state.", "The remaining notes are on the crystal's structure and ground state.", "The gap in r²SCAN is typically 20 to 30% too narrow, by our tests."], "caution": "Some of these results are doubtful; see the notes after them.", "values": {"filled_shells": {"H 1s": {"electrons_per_atom": 0.4, "centre_eV": -6.59, "lower_mark_eV": -9.7, "upper_mark_eV": -3.5}, "S 3p": {"electrons_per_atom": 1.3, "centre_eV": -5.97, "lower_mark_eV": -8.8, "upper_mark_eV": -3.3}, "O 2p": {"electrons_per_atom": 4.9, "centre_eV": -2.78, "lower_mark_eV": -6.8, "upper_mark_eV": -0.3}}, "shares_within_0.3_eV_of_the_valence_band_top_percent": {"O 2p": 99, "the rest": 1}, "shares_within_0.3_eV_of_the_conduction_band_bottom_percent": {"H 1s": 15, "O 2p": 4, "the rest": 81}, "shares_of_the_highest_filled_state_percent": {"O 2p": 99, "the rest": 1}, "shares_of_the_lowest_empty_state_percent": {"H 1s": 14, "O 2p": 3, "the rest": 83}}, "structure": {"cell": {"a": 7.78, "b": 7.724, "c": 7.972, "beta": 117.27}, "sites": [["Na", "4a", 0, 0.0269, 0], ["H", "4a", 0.0531, 0.2599, 0.2955], ["H", "4a", 0.342, 0.3016, 0.7125], ["H", "4a", 0.3827, 0.0402, 0.4963], ["S", "4a", 0.0174, 0.3818, 0.7487], ["O", "4a", 0.0895, 0.2417, 0.6767], ["O", "4a", 0.1592, 0.4815, 0.3383], ["O", "4a", 0.3399, 0.0321, 0.0749], ["O", "4a", 0.4291, 0.1797, 0.3651], ["O", "4a", 0.4729, 0.3433, 0.7513]], "relaxed_in": "r²SCAN", "starting_structure": "a measured one from the Crystallography Open Database"}, "ground_state": {"method": "r²SCAN", "program": "our DFT code", "energy_above_hull_meV_per_atom": 0, "magnetic_order": "none"}, "notes_on_the_results": {"notes": ["The rest of the states lies in shells that aren't named, such as most elements' outer s, or in no orbital, as between the atoms. At the conduction-band bottom it is so large that the named shells are a poor description. Most metals' empty p shells aren't projected on, so their neighbours' counts and shares take in part of that weight."]}, "run_times": {"this_property": ["Our DFT code, r²SCAN single point with density of states (20 atoms, 100 k-points, 968-point k-mesh for the density of states): 34 s on 16 vCPUs (AMD EPYC)."]}}